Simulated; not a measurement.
{"fragment": "SiHCl2", "formula": "SiHCl2", "covered_by": "I*, 8 in the cell, or 5.2 a nm²", "face": "NbSi₂(10-12)", "about": "Part of a network of reactions for the thermal atomic layer deposition of NbSi2 on itself. The slab was cut from the crystal at rev-vdW-DF2's lattice (a = 4.810, c = 6.607 Å), and is 7.6 Å thick, with its lowest 52% of atoms held and Si outermost. In rev-vdW-DF2 it had the lowest surface energy, by only 1 to 3%, of 24 endings of 6 low-index faces that aren't polar, each in its smallest cell, at chemical potentials midway between those of the film's equilibria with its two neighbouring solids. In rev-vdW-DF2's tests of this slab with Cl, CO and an adatom, a finer k-mesh than the energies' moved an energy of adsorption by up to 0.006 eV (0.5%), a wider cell (where the site was the same) by 0.01 eV (1.0%), and more held layers by 0.03 eV (2.5%), where the percentages are of those energies' mean size.", "method": "Plane-wave PAW DFT in our DFT code. rev-vdW-DF2 made the structures and vibrations, from starts that learned potentials proposed, and r²SCAN+rVV10, optB88-vdW and RPBE are single points on those structures. optB88-vdW is close kin to rev-vdW-DF2, so their agreement shows little. RPBE has no dispersion, so it binds large fragments too weakly, to the slab and to each other. A star marks what is adsorbed. Energies are electronic, with no zero-point energy unless they say so. PET-MAD ran with D3 dispersion. The slab is Nb27Si60, with its lowest 45 atoms held, in a cell of 1.53 nm² by 25 Å, with a dipole correction. Its k-mesh is 2×2 shifted for structures and 3×3 shifted for energies, which are extrapolated from a Gaussian smearing of 0.2 eV. Each energy had a search for lower electronic states. rev-vdW-DF2's also tested for a magnet, and the other methods have spin only where it found one. In a bond or a structure the slab's atoms are marked (s) and the layer's (l), and z is from the slab's highest atom under the layer alone. Atoms count as bonded within 1.22 times the sum of their covalent radii plus 0.1 Å, and hollows of different stacking aren't told apart. Wavenumbers are with the slab held still, so by the reduced mass the stretch of a bond to one of its atoms is too low, by up to about half where that atom is much the lighter. The layer is held still too, so the stretch of a heavy atom's bond to one of its light atoms can be several times too low. The layer's copies are spectators, and whatever the equation names is added to them. Every structure has that same count, which stay whole on the slab but are arranged anew, and its energy is taken against the layer alone, as its own search arranged it, which needn't be the lowest way. What is added can squeeze the spectators into the rest of a small cell, which can cost more than on a wide face at this coverage. Only a metal atom that is added, bare or in a complex, may bond to spectators, and not if one of its ligands is their like. Any other bond to one counts as another species, and so as another step. Whether such a layer would form, or last at a process's temperature, isn't tested here.", "the_layer_alone_in_rev-vdW-DF2": {"copies_by_their_bonds": {"I to 1 Nb and 1 Si": 6, "I to 1 Si": 2}}, "known_errors": ["Against 9 binding energies of H, O and small molecules on Ru, Rh and Ir, derived from measurements, the mean absolute error was 0.33 eV (29% of the mean size) in rev-vdW-DF2, 0.49 (43%) in r²SCAN+rVV10, 0.33 (29%) in optB88-vdW and 0.29 (25%) in RPBE. In rev-vdW-DF2, all of them were too strong. RPBE's error is mostly that of NH₃ and two alkanes, which it binds too weakly or not at all. In rev-vdW-DF2, 7 differences between them of over 0.2 eV (0.61 on average) were 25% off, and 100% had the right sign. So rev-vdW-DF2 missed our pass mark (0.2 eV and 25%, with differences under 50% off and 85% right in sign). Trends between faces are barely tested. No measured case had a halogen, a precursor or a large ligand, or was on Mo or a compound.", "That check is of clean faces. Among spectators only two values were checked, water's binding among O on Ru and CO's barrier to burning among O on Rh (with 0.44 of a layer, against the measured 0.5), and the mean absolute error was 0.18 eV (20% of the mean size) in rev-vdW-DF2, 0.33 (37%) in r²SCAN+rVV10, 0.18 (21%) in optB88-vdW and 0.27 (30%) in RPBE. These are too few for a pass.", "A lower arrangement may exist. A fragment that is no step's reactant has seldom had such a start.", "Of 161 random states and tops on covered faces, a search twice as long from another seed found one lower by over 0.1 eV for 29 (18%), by 1.12 eV at most, and only a higher one for 25. It found one for 1 of the 2 that had none.", "In 14 random cases with no spin in the narrower cells, VASP's r²SCAN+rVV10 gave the saddles' heights over their two ends within 0.008 eV of this program's on average (1.0% of their mean size), and 0.04 eV at worst."], "search": "The learned potential PET-MAD relaxed 118 starts, and then 64 changes to the lowest. Some were set aside, as it bonded to a spectator (20 starts); it broke up (17 starts); a spectator rose out of contact with the slab (5 starts). Another learned potential relaxed the lowest again. DFT relaxed 5 of the proposed structures.", "reaction": "2 HCl(g) + SiH4(g) → SiHCl2* + 2.5 H2(g)", "its_energy_eV": {"covered": {"rev-vdW-DF2": -2.17, "r²SCAN+rVV10": -2.23, "optB88-vdW": -2.31, "RPBE": -1.03, "range": "1.28 eV, 66% of their mean size (0.14 eV without RPBE)", "signs": "agree"}, "clean": {"rev-vdW-DF2": -2.49, "r²SCAN+rVV10": -2.58, "optB88-vdW": -2.51, "RPBE": -1.56}}, "rise_from_the_clean_face_eV": {"rev-vdW-DF2": 0.32, "r²SCAN+rVV10": 0.34, "optB88-vdW": 0.2, "RPBE": 0.52, "range": "0.32 eV, 93% of their mean size (0.14 eV without RPBE)", "signs": "agree"}, "in_rev-vdW-DF2": {"bonded": "Si to 1 Si", "bonded_on_the_clean_face": "Si to 1 Nb and 1 Si; H to 1 Nb", "bonds_to_the_slab_Å": {"Si2–Si(s)": [2.38]}, "own_bonds_Å": {"Cl1–Si2": 2.07, "Si2–H3": 1.49, "Si2–Cl4": 2.08}, "bader_charge_e": -0.21, "bader_charges_e": {"Cl1": -0.76, "Si2": 1.93, "H3": -0.63, "Cl4": -0.75}, "work_function_eV": {"the_layer_alone": 4.75, "with_it": 4.94}, "wavenumbers_cm-1": "40 56 67 94 100 195 270 482 524 692 729 2160", "to_the_nearest_spectators_Å": ["H3–I(l) 2.94", "Cl1–I(l) 3.54", "Cl4–I(l) 3.68"], "structure_Å": "Cl1 0.00 0.00 2.95; Si2 1.38 1.41 2.31; H3 2.71 0.85 2.68; Cl4 1.16 3.11 3.48; Si(s) 1.01 1.89 0.01; I(l) 5.32 0.48 1.38; I(l) -2.11 -2.78 2.35; I(l) -2.12 3.04 1.82"}, "run_times": ["a search for a fragment's layers with the learned potential PET-MAD (103 atoms): 1,825 s on 16 vCPUs (AMD EPYC).", "anneals by molecular dynamics, and relaxations with a learned potential, and not DFT (95 atoms): 102 s on one shared H100.", "relaxations with a learned potential, and not DFT, 2 runs (95 to 99 atoms): 1 to 2 s each on one shared H100.", "rev-vdW-DF2 relaxation of a slab in our DFT code, 10 runs (95 to 99 atoms): 98 to 564 s each on 16 vCPUs (AMD EPYC, Intel Xeon).", "rev-vdW-DF2 single point on a slab in our DFT code, with a search for lower electronic states, 4 runs (95 to 99 atoms): 25 to 687 s each on 16 vCPUs (AMD EPYC, Intel Xeon).", "a search for a fragment's poses with the learned potential PET-MAD (91 atoms): 457 s on 16 vCPUs (AMD EPYC).", "a search for a fragment's poses among spectators with the learned potential PET-MAD (99 atoms): 413 s on 16 vCPUs (AMD EPYC).", "r²SCAN+rVV10 single point on a slab in our DFT code, with a search for lower electronic states, 2 runs (95 to 99 atoms): 135 to 170 s each on 16 vCPUs (AMD EPYC).", "optB88-vdW single point on a slab in our DFT code, with a search for lower electronic states, 2 runs (95 to 99 atoms): 76 to 83 s each on 16 vCPUs (AMD EPYC, Intel Xeon).", "RPBE single point on a slab in our DFT code, with a search for lower electronic states, 2 runs (95 to 99 atoms): 39 to 53 s each on 16 vCPUs (AMD EPYC).", "rev-vdW-DF2 force constants of an adsorbate by finite differences in our DFT code (99 atoms): 354 s on 16 vCPUs (AMD EPYC)."]}